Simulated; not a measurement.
{"formula": "ScIn(PO4)2", "space_group": "I-4m2", "property": "lattice thermal conductivity", "of": {"temperature_K": 300}, "method": {"name": "the phonons' Boltzmann equation with three-phonon, four-phonon and isotope scattering, and wave-like tunnelling between branches, on forces from r²SCAN", "program": "The DFT code, phono3py 4.13 and FourPhonon 1.3, with our own scripts for the force constants", "known_error": "In our test of r²SCAN near 300 K on 44 crystals that are bonded in three dimensions, it lay typically 13% above single crystals' measured values and 50% above polycrystals', and one in ten was off by a factor of 2."}, "notes": ["The crystal is taken as perfectly ordered, and any mixing of its elements on one kind of site, as in a solid solution, would usually lower the conductivity, and greatly if their masses differ widely.", "The conductivity is a mean over directions, for the perfect lattice as it is at 0 K, whether or not that survives to this temperature.", "The force constants were fitted to the forces in 118 randomly displaced supercells, with Born charges found by perturbation theory with r²SCAN.", "The strongest bonds set the cubic forces' share, which says little of a loosely held atom.", "The carriers' medians are weighted by the heat that each mode carries, and that of the free path needn't be the product of the other two. These medians follow whichever modes still carry the heat, so more scattering can raise them.", "Branches are counted from the lowest at each wavevector.", "The phonons' mesh has 686 wavevectors, and a listed mode's share of the heat is that of all its equivalent wavevectors together. The modes nearest Γ also stand for the longer waves that the mesh misses, so their shares, and those of the lowest frequencies, depend on the mesh.", "Tunnelling between branches is in the conductivity, and is left out of the shares of the heat and of the medians.", "An element's sites are numbered in the order in which the structure lists them.", "Wavevectors q are in the reciprocal axes of the conventional cell.", "The remaining notes are on the crystal's structure and ground state.", "The gap in r²SCAN is typically 20 to 30% too narrow, by our tests."], "values": {"conductivity_W_per_m_K": 9.5, "conductivity_by_axis_W_per_m_K": {"a": 8.8, "b": 8.8, "c": 11}, "isotopically_pure_conductivity_W_per_m_K": 9.5, "conductivity_in_100_nm_grains_W_per_m_K": 6.7, "conductivity_by_axis_within_one_100_nm_grain_W_per_m_K": {"a": 6.2, "b": 6.2, "c": 7.9}, "frequency_below_which_heat_is_carried_in_100_nm_grains_cm-1": {"50%": 107, "90%": 298}, "percent_of_heat_by_the_lowest_three_branches_in_100_nm_grains": 68, "lattice_thermal_diffusivity_mm2_per_s": 3.8, "isochoric_heat_capacity_MJ_per_m3_K": 2.53, "heat_carriers": {"median_free_path_nm": 30, "median_speed_km_per_s": 3.9, "median_lifetime_ps": 7.0, "percent_of_heat_capacity_that_carries_half_the_heat": 1.4}, "frequency_below_which_heat_is_carried_cm-1": {"50%": 92, "90%": 246}, "percent_of_heat_by_frequency_cm-1": {"0 to 50": 13, "50 to 100": 40, "100 to 150": 24, "150 to 200": 7, "200 to 250": 5, "250 to 300": 3, "300 to 350": 2, "350 to 400": 2, "over 400": 3}, "percent_of_heat_by_branch": {"1": 32, "2": 22, "3": 23, "4": 3, "5": 2, "6": 2, "7 to 36": 17}, "modes_that_carry_the_most_heat": [{"branch": 3, "at": "q = (1/7, 0, 1/7)", "equivalent_wavevectors": 8, "frequency_cm-1": 92, "speed_km_per_s": 8.1, "lifetime_ps": 11, "percent_of_heat": 4.7}, {"branch": 1, "at": "q = (1/7, 0, 0)", "equivalent_wavevectors": 4, "frequency_cm-1": 19, "speed_km_per_s": 2.6, "lifetime_ps": 190, "percent_of_heat": 4.3}, {"branch": 3, "at": "q = (0, 0, 1/7)", "equivalent_wavevectors": 2, "frequency_cm-1": 77, "speed_km_per_s": 9.1, "lifetime_ps": 19, "percent_of_heat": 3.3}, {"branch": 3, "at": "q = (1/7, 0, 0)", "equivalent_wavevectors": 4, "frequency_cm-1": 56, "speed_km_per_s": 7.6, "lifetime_ps": 15, "percent_of_heat": 3.1}, {"branch": 3, "at": "q = (1/7, 1/7, 1/7)", "equivalent_wavevectors": 8, "frequency_cm-1": 101, "speed_km_per_s": 7.5, "lifetime_ps": 8.9, "percent_of_heat": 2.9}, {"branch": 1, "at": "q = (1/7, 0, 1/7)", "equivalent_wavevectors": 8, "frequency_cm-1": 40, "speed_km_per_s": 3.9, "lifetime_ps": 25, "percent_of_heat": 2.5}, {"branch": 2, "at": "q = (1/7, 0, 0)", "equivalent_wavevectors": 4, "frequency_cm-1": 32, "speed_km_per_s": 4.5, "lifetime_ps": 35, "percent_of_heat": 2.5}, {"branch": 2, "at": "q = (1/7, 0, 1/7)", "equivalent_wavevectors": 8, "frequency_cm-1": 52, "speed_km_per_s": 4.7, "lifetime_ps": 14, "percent_of_heat": 2.0}], "heat_capacity_weighted_anharmonic_linewidth_percent_of_frequency": 1.4, "cubic_forces_at_classical_thermal_displacements_percent_of_harmonic": 13, "four_phonon_percent_of_heat_carrying_phonons_scattering": 5, "tunnelling_percent_of_conductivity": 4}, "structure": {"cell": {"a": 6.642, "c": 5.847}, "sites": [["Sc", "2a", 0, 0, 0], ["In", "2c", 0, 0.5, 0.25], ["P", "2b", 0, 0, 0.5], ["P", "2d", 0, 0.5, 0.75], ["O", "8i", 0.177, 0, 0.6698], ["O", "8i", 0.319, 0, 0.0848]], "relaxed_in": "r²SCAN", "starting_structure": "a calculated one, made by putting other elements into a structure from the Materials Project or the Crystallography Open Database and relaxing it with the learned potential PET-OMat"}, "ground_state": {"method": "r²SCAN", "program": "dft", "energy_above_hull_meV_per_atom": 17, "magnetic_order": "none"}, "notes_on_the_results": {"notes": ["The conductivity would be 6% higher without four-phonon scattering, and 1% higher in the relaxation-time approximation.", "Our own correction for the longest sound waves, which phono3py's mesh samples poorly, gives 12% of the conductivity.", "The grains' walls are taken to scatter every phonon. The conductivity in grains includes 0.38 W/(m K) of tunnelling, which was calculated again with the walls' scattering added to the modes' widths. The values by axis within one grain include tunnelling.", "Tunnelling isn't calculated again for the mean values without four-phonon scattering and with one isotope of each element, but is held at 0.38 W/(m K).", "By the fitted force constants, the lowest optical mode at Γ is 119 cm⁻¹, moving the atoms mostly perpendicular to c, with 100% of its kinetic energy on O (52% on O1 and 48% on O2); and the lowest mode of the waves that double the cell, at the zone-boundary point q = (0, 0, 1), is 89 cm⁻¹, moving the atoms mostly perpendicular to c, with 53% of its kinetic energy on In, 23% on O (13% on O1), 12% on P and 12% on Sc. A mode can be low because its atoms are heavy, so these shares needn't show which atom is held most loosely.", "A separate calculation of its harmonic spectrum, by frozen waves, found no imaginary mode at its own wavevectors."]}, "run_times": {"this_property": ["Drawing of randomly displaced supercells: 2 s on 4 vCPUs (AMD EPYC).", "r²SCAN single point, 54 runs: from 7 s to 11 s (both of those: 60 atoms, 9 k-points) on 16 vCPUs (AMD EPYC), summing to 7.5 min.", "r²SCAN single point, 68 runs: from 9 s (48 atoms, 6 k-points) to 24 s (60 atoms, 6 k-points) on 4 vCPUs (AMD EPYC), summing to 17 min.", "r²SCAN DFPT permittivity and Born charges with their ground state (12 atoms, 4×4×4 k-mesh, further k-points of its own for the field's response): 21 s on 4 vCPUs (AMD EPYC).", "phono3py and FourPhonon, phonon Boltzmann transport with three-phonon scattering and randomly sampled four-phonon processes, after a fit of force constants to given forces (12 atoms, 686 three-phonon q-points): 5.0 min on 16 vCPUs (AMD EPYC).", "Together these used 4.5 vCPU-hours."]}}